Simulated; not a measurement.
{"formula": "La8GaSb5", "space_group": "I-4", "property": "electric field gradients and quadrupole couplings", "method": {"name": "r²SCAN+rVV10", "program": "dft", "known_error": "In our tests on 74 crystals, 83 quadrupole couplings of various elements lay typically 10% from the measured ones, and within 25% four times in five, though small ones can be far off."}, "notes": ["The gradients are for atoms at rest. Vzz is the tensor's principal value of largest size. A coupling is the size of eQVzz/h, for the isotope's tabulated quadrupole moment Q (Stone, IAEA, INDC(NDS)-0833, 2021). A site's number counts its element's sites in the structure's order.", "Spin–orbit coupling is left out, which can move the gradients at and beside Sb. In our tests it moved some heavy elements' by next to nothing, and Bi's in Bi₂Se₃ by over half."], "caution": "Some of these results are doubtful; see the notes after them.", "values": {"sites": {"La1": {"Vzz_1e21_V_per_m2": -5.41, "asymmetry": 0.73, "isotope": "139La", "quadrupole_coupling_size_MHz": 27.0, "highest_NQR_line_MHz": 5.45}, "La2": {"Vzz_1e21_V_per_m2": -6.51, "asymmetry": 0.18, "isotope": "139La", "quadrupole_coupling_size_MHz": 32.4, "highest_NQR_line_MHz": 6.92}, "Ga": {"Vzz_1e21_V_per_m2": 1.41, "asymmetry": 0.0, "isotope": "69Ga", "quadrupole_coupling_size_MHz": 5.83, "highest_NQR_line_MHz": 2.92}, "Sb1": {"Vzz_1e21_V_per_m2": 6.71, "asymmetry": 0.0, "Vzz_axis": "along c", "isotope": "121Sb", "quadrupole_coupling_size_MHz": 88.1, "highest_NQR_line_MHz": 26.4}, "Sb2": {"Vzz_1e21_V_per_m2": 6.42, "asymmetry": 0.45, "Vzz_axis": "at right angles to c", "isotope": "121Sb", "quadrupole_coupling_size_MHz": 84.3, "highest_NQR_line_MHz": 24.4}}}, "structure": {"cell": {"a": 9.612, "c": 9.713}, "sites": [["La", "8g", 0.07, 0.3114, 0.9476], ["La", "8g", 0.0715, 0.1779, 0.3005], ["Ga", "2a", 0, 0, 0], ["Sb", "2c", 0, 0.5, 0.25], ["Sb", "8g", 0.1215, 0.2504, 0.6237]], "relaxed_in": "r²SCAN+rVV10", "starting_structure": "a calculated one from the Alexandria database"}, "ground_state": {"method": "r²SCAN+rVV10", "program": "dft", "energy_above_hull_meV_per_atom": 8, "magnetic_order": "none"}, "notes_on_the_results": {"notes": ["By Löwdin's projections, Sb1's p orbital along the axis of Vzz holds 1.27 electrons, and the two across it 1.26 each on average; Sb2's p orbital along the axis of Vzz holds 1.25 electrons, and the two across it 1.27 each on average. These counts move charge from anions to cations, so they compare only between sites with like neighbours, and to about 0.03 electron. In our tests an imbalance of under 0.2 electron followed the gradient poorly.", "At La1, La2 and Ga, a coarser mesh of k-points may change the gradient by up to a quarter, or by 0.04 × 10²¹ V/m² where it is small."]}, "run_times": {"this_property": ["r²SCAN+rVV10 single point with electric field gradients, 2 runs (14 atoms): 24 s (192 k-points) and 42 s (500 k-points) on 16 vCPUs (AMD EPYC).", "r²SCAN+rVV10 single point (14 atoms, 192 k-points): 33 s on 16 vCPUs (AMD EPYC).", "Together these used 26 vCPU-minutes."]}}